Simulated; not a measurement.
{"formula": "MgHg2Te3", "space_group": "Cmc2_1", "property": "second-order optical susceptibility", "method": {"name": "r²SCAN perturbation theory to third order, for the electrons at low frequency with the ions held, on the structure from r²SCAN+rVV10", "program": "The DFT code, with our own scripts for the figures over directions", "known_error": "In our tests on CdTe, ZnGeP₂, GaAs and ZnO, whose gaps in r²SCAN are under 1.5 eV, the largest entries were 1.2, 1.2, 1.35 and 3.2 times those measured with infrared light (ZnO's by Zu et al., arXiv:2304.14532), and a smaller entry was far rougher."}, "notes": ["The response has local fields but no excitons, and keeps r²SCAN's own gap, which is about 0.8 eV on its k-mesh, though a mesh can miss the band edges.", "d is half of χ⁽²⁾, in Voigt's notation with x, y and z along a, b and c. Symmetry, and Kleinman's at low frequency, gives the entries that aren't listed, and all change sign in the inverted crystal.", "A powder's d is Kurtz and Perry's root mean square over orientations, which ignores phase matching. The largest d is a size, without its sign.", "The tests that give the known error had no compound of Hg.", "The values leave out spin–orbit coupling.", "The remaining notes are on the crystal's structure and ground state.", "Without spin–orbit coupling, a narrow gap in r²SCAN+rVV10 of a compound of Sb, Te, Hg or Tl can be too wide as well as too narrow.", "With spin–orbit coupling a gap in r²SCAN+rVV10 is usually too narrow, so it needn't be nearer the real one than the gap without."], "values": {"powder_d_pm_per_V": 80.6, "largest_d_with_pump_and_harmonic_polarised_alike_pm_per_V": 162, "light_polarised_for_that_d": "along c", "d_pm_per_V": {"d33": 162, "d32": -71.0, "d31": -65.2}, "refractive_indices_for_light_polarised": {"along a": 2.938, "along b": 2.961, "along c": 2.982}, "miller_ratio_pm_per_V": 0.172}, "structure": {"cell": {"a": 13.738, "b": 7.936, "c": 7.547}, "sites": [["Mg", "4a", 0, 0.1654, 0], ["Hg", "8b", 0.167, 0.3314, 0.4991], ["Te", "4a", 0, 0.1616, 0.3684], ["Te", "8b", 0.1642, 0.3326, 0.8743]], "relaxed_in": "r²SCAN+rVV10", "starting_structure": "a calculated one from the Open Quantum Materials Database"}, "ground_state": {"method": "r²SCAN+rVV10", "program": "dft", "energy_above_hull_meV_per_atom": 18, "magnetic_order": "none"}, "notes_on_the_results": {"notes": ["Miller's ratio is the powder's d over the cube of the mean linear susceptibility. The run bounds its own numerical error at 0.05 pm/V in an entry of d."]}, "run_times": {"this_property": ["r²SCAN DFPT Raman tensors and χ⁽²⁾ with their ground state (12 atoms, 3×3×3 k-mesh, 6×6×6 k-mesh for the density and further k-points of its own for the field's response): 36 min on 16 vCPUs (Intel Xeon)."]}}